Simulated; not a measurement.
{"formula": "Pu2TcAu", "space_group": "P4/mmm", "property": "optical response and colour of a metal", "method": {"name": "r²SCAN", "program": "dft", "known_error": "In our tests on 21 metals, its reflectance near 633 nm missed the measured one by 4 percentage points in the median, but by 19 to 28 in copper, TiN and AuAl₂, and in an earlier test by 38 in VN."}, "notes": ["The spectrum is that of independent particles, without local fields or spin–orbit coupling. The free electrons' damping isn't calculated, but taken as 0.1 eV. The transitions between bands are smeared by 0.1 eV, and their lifetimes, which would smooth peaks and dips, are left out.", "A reflectance is a flat surface's at normal incidence, and the colour is that of its mirror reflection in daylight. They and ε are means over polarisations. The film is free-standing and has that mean ε, and the sunlight is AM1.5G. The sphere is far smaller than the wavelength, and a value for a range is a mean over photon energy.", "r²SCAN puts the filled d bands of Au too high, so any transitions from them begin too low, in a true metal by some tenths of an eV. These are the figures of the magnetic order that is given, and can change much with that order. The plasma energy and colour can be far off if the moments are false. Correlation, which makes the electrons of a narrow f band heavier, is left out, so the real plasma energies are probably lower. r²SCAN misplaces the f levels of Pu, so the transitions from or to them are unreliable.", "The lowest plasmon is taken as the first energy at which ε₁ rises through zero with an ε₂ under 2, or under 5 if that zero is sharp. The strongest peak of energy loss can lie far higher. Over 8 eV ε₁ often grazes zero, so the plasmon can be many eV wide, and another zero could have counted. Its energy hasn't been tested against measurement.", "The remaining notes are on the crystal's structure and ground state.", "A partly filled 5f shell has several states in r²SCAN, and a calculation can end in one that is up to 0.1 eV per atom above the lowest, with another gap and another ranking of the magnetic orders. In our tests, r²SCAN's volumes for metals with moments on plutonium ran from 6% too small to 10% too large.", "The ground state's moments on plutonium are the spins alone, without the orbital moments that spin–orbit coupling brings. The real moments on plutonium, and their order, may be quite different, and in many such metals they vanish.", "DFT can miss strong correlation in the 5f bands of plutonium, so the real states at the Fermi level may be quite different.", "r²SCAN can give a metal moments that are too large, or that the real one lacks, and can choose the wrong order."], "caution": "The crystal's structure or ground state is in some doubt; see the notes after the results.", "values": {"unscreened_plasma_energy_of_free_electrons_eV": 3.86, "least_unscreened_plasma_energy_over_polarisations_eV": 3.36, "polarisation_of_plasmon_and_onset": "across c", "lowest_plasmon_eV": 12.01, "interband_onset_eV": null, "reflectance_percent": {"450 nm": 60, "550 nm": 59, "633 nm": 60, "650 nm": 60}, "permittivity_at_633_nm": {"ε1": -0.96, "ε2": 27}, "interband_ε2": {"0.5 eV": 79, "0.75 eV": 60, "1 eV": 43, "1.25 eV": 40, "1.5 eV": 35, "2 eV": 27, "3 eV": 17, "5 eV": 8.3}, "plasmonic_quality_−ε1/ε2_at_633_nm": 0.04, "colour_CIELAB": {"L*": 81, "a*": 1, "b*": 0, "C*": 1}, "sunlight_absorbed_by_an_opaque_piece_percent": 37, "daylight_through_a_10_nm_film_percent": 17, "width_of_hyperbolic_range_eV": 0.0, "absorption_of_a_small_sphere_in_water_um2_per_um3": {"400 to 700 nm": 12, "700 to 1350 nm": 3.9}, "mean_interband_ε2_from_800_to_2500_nm": 49}, "structure": {"cell": {"a": 3.247, "c": 8.146}, "sites": [["Pu", "2g", 0, 0, 0.2273], ["Tc", "1c", 0.5, 0.5, 0], ["Au", "1d", 0.5, 0.5, 0.5]], "relaxed_in": "r²SCAN", "starting_structure": "a calculated one from the Alexandria database"}, "ground_state": {"method": "r²SCAN", "program": "dft", "energy_above_hull_meV_per_atom": 39, "magnetic_order": "ferrimagnetic"}, "notes_on_the_results": {"notes": ["The free electrons' plasma energy is 3.86 eV (4.1 across c and 3.4 along c). The plasmon is given for light polarised across c, where the crystal conducts best. That polarisation's ε₁ first rises through zero at 1.18 eV, but with an ε₂ of 44 that is too damped to count as a plasmon. The lowest zero that is sharp, or has little loss, is the plasmon at 12.01 eV.", "For light polarised across c, the ε₂ of the transitions between bands is already over 1 at 0.3 eV, the lowest energy that is looked at, so no onset is given. A clear window, in which it stays under 1 just above the plasmon, is looked for only where the plasmon lies under 5 eV.", "At 633 nm, by axis, ε is −5.7 + 27i across c and 8.5 + 26i along c. Depending on the polarisation, it reflects 63% across c and 54% along c, a contrast of 8 points by the unrounded values.", "The absorption of a small sphere of it in water has no strong, clear peak between 0.5 and 5 eV, but rises to 61 μm² per μm³ by 5 eV. The sphere's plasmon needs ε₁ near −3.5 and a small ε₂.", "From 1.28 eV to 2.63 eV, ε₁ is negative for one polarisation and positive for another, and that is the widest of several such stretches. But to count as hyperbolic it has to be larger in size than ε₂ in both, and no such range is 0.05 eV wide. Within that stretch it comes nearest at 1.75 eV, where ε is −8.0 + 31i across c and 6.5 + 24i along c.", "The remaining notes are on the crystal's structure and ground state.", "Spin–orbit coupling takes the ground state's density of states at the Fermi level from 1.27 to 1.65 per eV per atom. So large a change may come from a sharp peak, and is then unreliable."]}, "run_times": {"this_property": ["r²SCAN single point with independent-particle optics (4 atoms, 2,400 k-points, 55 empty bands, k·p interpolation between the k-points, spin-polarised): 76 min on 4 vCPUs (Intel Xeon)."]}}